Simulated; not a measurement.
{"formula": "ScSbO3", "space_group": "R3m", "property": "spin–orbit splittings at the band edges", "method": {"name": "r²SCAN with spin–orbit coupling", "program": "dft", "known_error": "In our tests on 11 semiconductors with no atom heavier than tellurium, r²SCAN's split-off energies were typically 5% under the measured ones (in Carrier and Wei, arXiv:cond-mat/0403409), while its gaps are usually too narrow, and its spin splittings have had only one test against measurement (Sakano et al., arXiv:1205.3005)."}, "notes": ["The bands, and so the gap, were made self-consistent with spin–orbit coupling, with no atom moved.", "Coordinates of k are in the reciprocal axes of the conventional cell.", "The remaining notes are on the crystal's structure and ground state.", "The gap in r²SCAN is typically 20 to 30% too narrow, by our tests."], "structure": {"cell": {"a": 5.857, "c": 7.466}, "sites": [["Sc", "3a", 0, 0, 0], ["Sb", "3a", 0, 0, 0.3939], ["O", "9b", 0.182, 0.818, 0.8879]], "relaxed_in": "r²SCAN", "starting_structure": "a calculated one from the Alexandria database"}, "values": {"r²SCAN_gap_without_the_coupling_eV": 3.93, "r²SCAN_gap_with_the_coupling_eV": 3.91, "valence_top_at": "near k = (0.38, 0.25, 0.5)", "conduction_bottom_at": "near k = (0.49, 0, 0.48)", "valence_spin_splitting_meV": 6, "conduction_spin_splitting_meV": 8, "conduction_spin_splitting_coefficient_α_eV_Å": 0.21}, "ground_state": {"method": "r²SCAN", "program": "dft", "energy_above_hull_meV_per_atom": 67, "magnetic_order": "none"}, "notes_on_the_results": {"notes": ["Without the coupling, neither edge is a threefold level that lies clear of the other bands, so no split-off energy is given.", "Spins at the valence edge: the band's two branches lie 5.9 meV apart. The edge is a valley away from the k-points at which time reversal makes them meet, so it has no linear coefficient.", "Spins at the conduction edge: the band's two branches lie 7.7 meV apart. The edge lies 0.018 Å⁻¹ from the zone-boundary point k = (0.5, 0, 0.5), where time reversal makes them meet, and 1.8 meV lower than the band there. Near that point they part by 2αk, with a linear coefficient α of 0.21 eV Å roughly along [2 1 2], 0.16 along [0 1 0], and next to nothing at right angles to both. The spins mix Rashba's pattern with Dresselhaus's. Their component along any one axis makes up at most 65% of their squared length, with each direction of k weighted by its splitting squared. The points that are equivalent to it, or nearly, have other axes, and over them all the share is 34%. Rashba's pattern makes up 76% of the spins' squared length, with the same weights."]}, "run_times": {"this_property": ["r²SCAN+SOC single point with band energies (5 atoms, 112 k-points, with a search for the band edges over many further k-points): 9 s on 16 vCPUs (AMD EPYC)."]}}